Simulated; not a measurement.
{"formula": "FePS3", "space_group": "P1", "property": "a calculation that gave no result", "of": "the electronic and static permittivities, Born charges and optical vibrations at Γ", "method": {"name": "the dielectric response, starting from the crystal as relaxed in PBE+U (U = 3.5 eV on Fe)", "program": "our DFT code", "in_general": "Perturbation theory gives the electronic permittivity and, except in most magnets, the Born charges. Where it can't take the ground state's functional, another stands in. Harmonic vibrations give the ions' part. Against measurements, r²SCAN's electronic permittivity was typically 5% off (HSE06's 2%), at worst 31% high or 66% low, and the top frequency 3%. Across 120 crystals, r²SCAN's static permittivity was typically 4% off below 20, and 21% above. Our DFT code gives the electrons' response and force constants. A repeat uses VASP. Our own scripts take slopes where runs give only forces or Berry phases, impose symmetry and sum rules, find the modes, and apply Gonze and Lee's formulas."}, "notes": ["Its times may leave out other runs that it had begun."], "structure": {"cell": {"a": 6.015, "b": 6.018, "c": 7.764, "alpha": 74.78, "beta": 82.65, "gamma": 60.02}, "sites": [["Fe", "1a", 0, 0, 0], ["Fe", "1a", 0.3349, 0.3297, 0], ["P", "1a", 0.658, 0.6145, 0.1469], ["P", "1a", 0.6591, 0.7154, 0.8528], ["S", "1a", 0.3272, 0.5922, 0.2127], ["S", "1a", 0.3285, 0.0676, 0.7844], ["S", "1a", 0.657, 0.9207, 0.2166], ["S", "1a", 0.6575, 0.4096, 0.7845], ["S", "1a", 0.9868, 0.261, 0.2166], ["S", "1a", 0.9885, 0.7386, 0.7845]], "relaxed_in": "PBE+U (U = 3.5 eV on Fe)", "starting_structure": "a measured one from the Crystallography Open Database"}, "notes_on_the_results": {"notes": ["The electrons, or their response, did not reach self-consistency."]}, "run_times": {"this_calculation": ["Our DFT code, PBE+U DFPT Γ-point phonons, permittivity and Born charges with their ground state, with its SCF unconverged, 2 runs (20 atoms, 36 k-points, spin-polarised): 15 to 43 min each on 32 vCPUs."]}}